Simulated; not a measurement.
{"formula": "Ca2La2MgTi3O12", "space_group": "P1", "property": "Bader charges", "method": {"name": "r²SCAN, with Bader's analysis of the density", "program": "our DFT code", "known_error": "In our tests on over 100 crystals, our DFT code's and VASP's mean charges of an element differed by 0.01 e in the median, and by about 0.3 e at most, in perchlorates, where our DFT code's match a calculation with all the electrons."}, "notes": ["Sites are numbered by element in the order of the structure's list, and are given only where an element's atoms differ by 0.05 e or more.", "A Bader charge is not an oxidation state: in a salt it's usually smaller, and in an alloy it also counts how the atoms share the space.", "Our own script averages the atoms' charges, and gives any maximum of the density on a bond between two like atoms of a non-metal or metalloid to those atoms.", "The remaining notes are on the crystal's structure and ground state.", "The gap in r²SCAN is typically 20 to 30% too narrow, by our tests."], "caution": "The crystal's structure or ground state is in some doubt; see the notes after the results.", "structure": {"cell": {"a": 5.471, "b": 5.535, "c": 7.757, "alpha": 89.87, "beta": 89.9, "gamma": 89.79}, "sites": [["Ca", "1a", 0, 0, 0], ["Ca", "1a", 0.496, 0.4152, 0.4827], ["La", "1a", 0.0098, 0.9339, 0.4813], ["La", "1a", 0.5153, 0.4963, 0.0036], ["Mg", "1a", 0.505, 0.9598, 0.2416], ["Ti", "1a", 0.0053, 0.4599, 0.244], ["Ti", "1a", 0.0151, 0.4632, 0.7406], ["Ti", "1a", 0.5139, 0.9675, 0.7452], ["O", "1a", 0.0736, 0.4408, 0.9878], ["O", "1a", 0.2115, 0.1801, 0.2764], ["O", "1a", 0.2186, 0.1783, 0.7038], ["O", "1a", 0.2862, 0.6606, 0.2832], ["O", "1a", 0.2864, 0.6674, 0.6991], ["O", "1a", 0.4233, 0.94, 0.981], ["O", "1a", 0.5734, 0.9784, 0.5029], ["O", "1a", 0.7216, 0.2417, 0.7828], ["O", "1a", 0.7271, 0.2529, 0.2081], ["O", "1a", 0.7921, 0.7446, 0.7837], ["O", "1a", 0.8045, 0.7418, 0.2008], ["O", "1a", 0.9239, 0.4716, 0.4962]], "relaxed_in": "r²SCAN", "starting_structure": "a calculated one from the Materials Project"}, "values": {"mean_charges_e": {"Ca": 1.61, "La": 2.15, "Mg": 1.75, "Ti": 2.32, "O": -1.35}, "charges_of_unlike_sites_e": {"O1": -1.32, "O2": -1.39, "O3": -1.32, "O4": -1.39, "O5": -1.31, "O6": -1.37, "O7": -1.37, "O8": -1.32, "O9": -1.39, "O10": -1.32, "O11": -1.4, "O12": -1.33}, "mean_basin_volumes_Å3": {"Ca": 11.7, "La": 17.2, "Mg": 4.4, "Ti": 6.7, "O": 12.7}}, "ground_state": {"method": "r²SCAN", "program": "our DFT code", "energy_above_hull_meV_per_atom": 14, "magnetic_order": "none"}, "notes_on_the_results": {"notes": ["The remaining notes are on the crystal's structure and ground state.", "Learned potentials relaxed some other structures of this formula and put them higher, and DFT didn't calculate them, so one may still be lower."]}, "run_times": {"this_property": ["Our DFT code, r²SCAN single point with Bader charges (20 atoms, 168 k-points): 18 s on 16 vCPUs (AMD EPYC)."]}}